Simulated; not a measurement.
{"formula": "SiTe", "space_group": "Cm", "property": "Seebeck coefficient against doping and temperature", "of": {"carriers": "electrons"}, "method": {"name": "Boltzmann equation at a constant relaxation time, on HSE06's bands with spin–orbit coupling, as our own script fitted them to its levels and r²SCAN's", "program": "The DFT code and BoltzTraP2 26.3.1", "known_error": "In our tests on 16 doped crystals with gaps under 1 eV in r²SCAN, it missed 66 measured coefficients by 20 μV/K in the median, and nine in ten by under 70."}, "notes": ["BoltzTraP2 interpolated the bands from 619 k-points that symmetry leaves distinct, and misses further points near the edges by about 1 meV.", "Each mass is that of one parabolic band with as many electrons and the same conductivity or Seebeck coefficient. Those are of the electrons alone, and count the undoped crystal's own among them.", "The values without an axis are for grains of all orientations side by side. In so low a symmetry the axes are the conductivity's principal ones, which are found anew at each doping and temperature.", "While one sign of carrier conducts, the coefficient depends on how the relaxation time changes with energy, and not on its length. The second set of values has scattering in proportion to the density of states, which in doped crystals missed measurements by more, nearly always falling short, and sometimes had the wrong sign.", "Doping only moves the Fermi level in the static crystal's bands, which is crude at 10²¹ per cm³. Phonon drag and polarons are left out, and whether the crystal can be so doped or so heated isn't calculated.", "The remaining notes are on the crystal's structure and ground state.", "Without spin–orbit coupling, a narrow gap in r²SCAN+rVV10 of a compound of Sb, Te, Hg or Tl can be too wide as well as too narrow."], "caution": "Some of these results are doubtful; see the notes after them.", "values": {"net_doping_per_cm3": [1e+18, 1e+19, 1e+20, 1e+21], "seebeck_coefficient_microvolt_per_K": {"300 K": [-485, -295, -142, -42], "600 K": [-610, -413, -228, -79], "900 K": [-489, -470, -280, -110]}, "seebeck_coefficient_with_scattering_by_density_of_states_microvolt_per_K": {"300 K": [-376, -190, -69, -34], "600 K": [-507, -312, -145, -54], "900 K": [-462, -386, -204, -72]}, "seebeck_coefficient_by_axis_microvolt_per_K": {"best conducting": {"300 K": [-488, -299, -145, -44], "600 K": [-613, -416, -230, -79], "900 K": [-500, -471, -280, -106]}, "second": {"300 K": [-484, -294, -137, -27], "600 K": [-600, -403, -216, -58], "900 K": [-427, -453, -263, -92]}, "third": {"300 K": [-446, -258, -120, -65], "600 K": [-597, -402, -230, -142], "900 K": [-543, -513, -331, -196]}}, "conductivity_over_relaxation_time_1e18_per_ohm_m_s": {"300 K": [0.072, 0.72, 6.8, 53], "600 K": [0.065, 0.65, 6.3, 52], "900 K": [0.083, 0.59, 5.8, 50]}, "conductivity_over_relaxation_time_by_axis_1e18_per_ohm_m_s": {"best conducting": {"300 K": [0.16, 1.6, 15, 130], "600 K": [0.15, 1.5, 14, 120], "900 K": [0.19, 1.4, 13, 120]}, "second": {"300 K": [0.044, 0.43, 4.1, 27], "600 K": [0.038, 0.37, 3.6, 25], "900 K": [0.047, 0.32, 3.1, 23]}, "third": {"300 K": [0.013, 0.13, 0.94, 6.8], "600 K": [0.0094, 0.093, 0.84, 8.4], "900 K": [0.013, 0.091, 0.89, 10]}}, "undoped_seebeck_coefficient_microvolt_per_K": {"600 K": -215, "900 K": -164}, "undoped_seebeck_coefficient_with_scattering_by_density_of_states_microvolt_per_K": {"600 K": -440, "900 K": -245}, "undoped_seebeck_coefficient_by_axis_microvolt_per_K": {"best conducting": {"600 K": -240, "900 K": -191}, "second": {"600 K": -132, "900 K": -50}, "third": {"600 K": -194, "900 K": -234}}, "undoped_conductivity_over_relaxation_time_1e18_per_ohm_m_s": {"600 K": 0.0015, "900 K": 0.054}, "undoped_conductivity_over_relaxation_time_by_axis_1e18_per_ohm_m_s": {"best conducting": {"600 K": 0.0033, "900 K": 0.12}, "second": {"600 K": 0.00092, "900 K": 0.033}, "third": {"600 K": 0.00022, "900 K": 0.008}}, "undoped_carriers_of_each_sign_per_cm3": {"600 K": 1.4e+16, "900 K": 5.7e+17}, "fermi_level_above_the_conduction_band_bottom_eV": {"300 K": [-0.07, 0.0, 0.08, 0.27], "600 K": [-0.21, -0.09, 0.04, 0.26], "900 K": [-0.37, -0.21, -0.02, 0.25]}, "conductivity_mass_in_electron_masses": {"300 K": [0.39, 0.39, 0.41, 0.53], "600 K": [0.43, 0.44, 0.45, 0.54], "900 K": [0.48, 0.48, 0.49, 0.57]}, "seebeck_mass_in_electron_masses": {"300 K": [0.93, 0.98, 1.2, 1.4], "600 K": [1.2, 1.2, 1.3, 1.4], "900 K": [1.3, 1.3, 1.3, 1.4]}, "highest_power_factor_over_relaxation_time_1e10_W_per_m_K2_s": {"300 K": 15, "600 K": 41, "900 K": 66}, "doping_at_that_power_factor_per_cm3": {"300 K": 2e+20, "600 K": 4e+20, "900 K": 5e+20}, "seebeck_coefficient_at_that_power_factor_microvolt_per_K": {"300 K": -97, "600 K": -138, "900 K": -154}, "with_a_coefficient_of_at_least_100_microvolt_per_K": {"highest_power_factor_over_relaxation_time_1e10_W_per_m_K2_s": {"300 K": 15}, "doping_at_that_power_factor_per_cm3": {"300 K": 2e+20}, "seebeck_coefficient_at_that_power_factor_microvolt_per_K": {"300 K": -101}}, "gap_of_these_bands_eV": 0.92}, "structure": {"cell": {"a": 4.872, "b": 13.994, "c": 4.088, "beta": 118.09}, "sites": [["Si", "2a", 0, 0, 0], ["Si", "2a", 0.2804, 0, 0.6528], ["Te", "4b", 0.1362, 0.3577, 0.7643]], "relaxed_in": "r²SCAN+rVV10", "starting_structure": "a calculated one from the Alexandria database"}, "ground_state": {"method": "r²SCAN+rVV10", "program": "dft", "energy_above_hull_meV_per_atom": 113, "magnetic_order": "none"}, "notes_on_the_results": {"notes": ["The bands are r²SCAN's, corrected by a fit to HSE06's own levels at 72 k-points. Near the edges the fit misses a point that is left out of it by about 6 meV, on average.", "The bands have a gap of 0.92 eV, against a gap of 0.62 eV in r²SCAN with spin–orbit coupling.", "Within 0.3 eV of their bottom, the conduction bands have minima at a point near k = (0.24, 0.99, 0) (2 valleys, in one spin–orbit branch), at a point near k = (0.31, 0, 0.02) (2 valleys, in one spin–orbit branch, 0.04 eV higher), at a point near k = (0.23, 1, 0) (2 valleys, in one spin–orbit branch, 0.07 eV higher), at a point near k = (0.32, 0.01, 0.03) (2 valleys, in one spin–orbit branch, 0.12 eV higher) and further off at other points. Here k is in the reciprocal axes of the conventional cell. Valleys with a barrier of under 15 meV between them count as one. Where the coupling parts the spins, a valley that is named for a point may lie beside it.", "The undoped crystal's own electrons and holes change the coefficient by 10 μV/K or more up to 10¹⁸ per cm³ at 900 K, and the second set's often at heavier doping and lower temperature too. Those values hang on the gap, and on giving electrons and holes the same relaxation time.", "The undoped values hang on the gap, and the coefficient above all on the assumption that electrons and holes have the same relaxation time. At 600 K they hold only for a perfect crystal, since a real one's defects can outnumber so few carriers. At 300 K the gap is too wide for the sums to give them.", "The highest power factor is sought among the dopings of 10¹⁷ to 10²¹ per cm³ that give the coefficient the carriers' own sign, and leave the Fermi level within 0.5 eV of the gap. At 300 K its coefficient is under 100 μV/K in size, so the carriers' own conduction of heat would leave a poor thermoelectric.", "The remaining notes are on the crystal's structure and ground state.", "Another structure of this formula, one from Alexandria in space group Cmc2_1, lies 55 meV per atom below the crystal."]}, "run_times": {"this_property": ["r²SCAN single point, 2 runs (4 atoms): 7 s (90 k-points) and 12 s (320 k-points) on 4 vCPUs (AMD EPYC).", "r²SCAN single point with band energies, 4 runs (4 atoms, 189 k-points): from 8 s (bands at 30 k-points) to 20 s (bands at 304 k-points) on 4 vCPUs (AMD EPYC), summing to 49 s.", "r²SCAN+SOC single point with band energies, 5 runs (4 atoms, 168 k-points): from 6 s (bands at 24 k-points) to 29 s (bands at 266 k-points) on 16 vCPUs, summing to 86 s.", "r²SCAN+SOC single point with band energies (4 atoms, 168 k-points, bands at 8 k-points): 49 s on 4 vCPUs (Intel Xeon).", "Gaussian-process model of a hybrid's correction to the bands, 3 runs: 2 to 5 s each on 4 vCPUs, summing to 12 s.", "HSE06+SOC single point with band energies, 2 runs (4 atoms, 60 k-points, light settings): 67 s (bands at 20 k-points) and 71 s (bands at 28 k-points) on 16 vCPUs (Intel Xeon).", "BoltzTraP2, band interpolation and Boltzmann transport (4 atoms, 10 bands, 619 irreducible k-points): 10 s on 4 vCPUs (Intel Xeon).", "BoltzTraP2, band interpolation and search for valleys (4 atoms, 10 bands, 619 irreducible k-points): 7 s on 4 vCPUs (Intel Xeon).", "Together these used 69 vCPU-minutes."]}}